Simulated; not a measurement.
{"formula": "Ga2AsP", "space_group": "P-4m2", "property": "large polarons", "method": {"name": "r²SCAN, by Fröhlich's model and Feynman's solution of it, from the band masses, the Born charges and the vibrations at Γ", "program": "dft", "known_error": "In our tests on six simple semiconductors and halides, the electrons' coupling lay within 20% of the value that follows from measurements in five (listed by Devreese, arXiv:cond-mat/0004497) and was half of it in CuCl (whose measured phonon we took from memory), and holes, edges of d or f bands and compounds of Pb, Bi or Po weren't tested."}, "notes": ["Spin–orbit coupling is left out. Where an edge is made of the levels of As, other than s levels, it can change that carrier's mass severalfold, and the other values change with the mass.", "Masses are in electron masses, at the polar phonons' energy from each band edge, and α is the Fröhlich coupling. The model leaves out short-range forces, which can trap a carrier whatever its α.", "The remaining notes are on the crystal's structure and ground state.", "The gap in r²SCAN is typically 20 to 30% too narrow, by our tests."], "values": {"electron_frohlich_coupling": null, "electron_polaron_binding_meV": null, "electron_polaron_mass_m_e": null, "hole_frohlich_coupling": 0.182, "hole_polaron_binding_meV": 7.7, "hole_polaron_mass_m_e": 0.4, "mean_longitudinal_polar_phonon_meV": 42}, "structure": {"cell": {"a": 3.929, "c": 5.559}, "sites": [["Ga", "2g", 0, 0.5, 0.2585], ["As", "1a", 0, 0, 0], ["P", "1c", 0.5, 0.5, 0.5]], "relaxed_in": "r²SCAN", "starting_structure": "an ordered model of a disordered alloy, made by putting other elements into a structure from the Materials Project or the Crystallography Open Database and relaxing it with the learned potential PET-OMat"}, "ground_state": {"method": "r²SCAN", "program": "dft", "energy_above_hull_meV_per_atom": 8, "magnetic_order": "none"}, "notes_on_the_results": {"notes": ["ε∞ is 10.33 and ε₀ is 12.3, and 1/ε∞ − 1/ε₀, as a mean over directions, is 0.0158. The longitudinal polar modes that screen most lie between 34 and 46 meV.", "Electrons, at M: the conductivity mass is 0.36, and α uses ⟨√m⟩² = 0.36. Summed over the polar modes, α is 0.17, and with a mean phonon of 42 meV the length √(ħ/2mω) is 15.9 Å. The polaron is bound by 7.2 meV, and its mass is 0.38. None of these numbers for the electrons counts as a value, since in r²SCAN another valley at Γ, or a flat stretch of the band, lies within 0.05 eV of their edge, and the model leaves that out.", "Holes, at Γ: the conductivity mass is 0.39, and α uses ⟨√m⟩² = 0.41, over 3 bands. Summed over the polar modes, α is 0.18, and with a mean phonon of 42 meV the length √(ħ/2mω) is 14.8 Å. The polaron is bound by 7.7 meV, and its mass is 0.40. By direction and band, the masses run from about 0.089 to 2.0 or more, so one mass stands for them only roughly.", "Each band within 0.12 eV of an edge is calculated out to 0.4 Å⁻¹ from it, and interpolated smoothly between the calculated directions. The conductivity mass is from the carriers' mean squared speed in those bands, by Boltzmann's weights. Their kT is set to two fifths of the phonons' energy, so that a parabolic band's current would be carried at that energy.", "For the coupling and the range of masses, a band is taken as a parabola in each direction, which understates α and the polaron's mass where it flattens further out. Where it doesn't reach the phonons' energy, the parabola is fitted where it comes nearest to that, and is rough. In the coupling, a split-off band counts by its Boltzmann factor at 300 K, or is left out if it's over 0.04 eV away and flat in some direction. A polaron's mass is the conductivity mass times the factor that Feynman's whole solution gives for the ellipsoid that best fits its band."]}, "run_times": {"this_property": ["r²SCAN DFPT Γ-point phonons, permittivity and Born charges with their ground state (4 atoms, 245 k-points, 1,183-point k-mesh for the density and further k-points of its own for the field's response): 41 s on 4 vCPUs (AMD EPYC).", "r²SCAN single point with band energies, 5 runs (4 atoms, 96 k-points): from 5 s (bands at 5 k-points) to 7 s (bands at 49 k-points) on 4 vCPUs (AMD EPYC), summing to 29 s.", "Together these used 4.7 vCPU-minutes."]}}